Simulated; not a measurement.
{"formula": "Hf2TiAlC", "space_group": "P4/mmm", "property": "plasma frequency and Fermi velocity", "method": {"name": "r²SCAN", "program": "The DFT code and BoltzTraP2 26.3.1", "known_error": "In our tests on 28 metals, its plasma frequencies missed the measured ones by 13% in the median and were mostly too high, most of all in the magnets Fe and FeSn, at 1.7 and 2.6 times the measured."}, "notes": ["BoltzTraP2 interpolated the bands from 135 irreducible k-points. The sums over the Fermi surface are at 300 K, without spin–orbit coupling. The plasma frequency is Drude's, unscreened. All electrons are taken to have one mean free path λ, which isn't calculated. Correlations that make electrons heavier are left out.", "These are the figures of the magnetic order that is given, and can change much with that order."], "caution": "The crystal's structure or ground state is in some doubt; see the notes after the results.", "values": {"plasma_frequency_eV": 3.1, "rms_fermi_velocity_1e5_m_per_s": 3.17, "resistivity_times_mean_free_path_1e-16_ohm_m2": 18.2, "lowest_plasma_frequency_eV": 3.05, "highest_plasma_frequency_eV": 3.12, "resistivity_times_mean_free_path_along_best_axis_1e-16_ohm_m2": 17.3, "resistivity_times_mean_free_path_along_worst_axis_1e-16_ohm_m2": 18.8}, "structure": {"cell": {"a": 4.466, "c": 4.154}, "sites": [["Hf", "2e", 0, 0.5, 0.5], ["Ti", "1a", 0, 0, 0], ["Al", "1c", 0.5, 0.5, 0], ["C", "1b", 0, 0, 0.5]], "relaxed_in": "r²SCAN", "starting_structure": "a calculated one from the Alexandria database"}, "ground_state": {"method": "r²SCAN", "program": "dft", "energy_above_hull_meV_per_atom": 87, "magnetic_order": "antiferromagnetic"}, "notes_on_the_results": {"notes": ["The plasma frequency is 3.12 eV in the ab plane and 3.05 along c, with a root mean square of 3.10. On their own k-mesh, these sums have 0.61 states per eV and atom at the Fermi level.", "The resistivity times λ is 18.8 × 10⁻¹⁶ Ω m² in the ab plane and 17.3 along c, with a harmonic mean of 18.2.", "The remaining notes are on the crystal's structure and ground state.", "DFT often gives a metal weak moments that the real one lacks, so this one's may not be real."]}, "run_times": {"this_property": ["r²SCAN single point with band energies, 3 runs (10 atoms, 512 k-points, spin-polarised): from 8 s (bands at 58 k-points) to 38 s (bands at 320 k-points) on 16 vCPUs, summing to 56 s.", "BoltzTraP2, band interpolation and Boltzmann transport, 2 runs (10 atoms, 12 bands): 4 s (58 irreducible k-points) and 4 s (135 irreducible k-points) on 4 vCPUs (Intel Xeon).", "Together these used 15 vCPU-minutes."]}}